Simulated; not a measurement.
{"formula": "FeBeSi", "space_group": "Fdd2", "property": "Mössbauer parameters", "of": {"nucleus": "57Fe"}, "method": {"name": "r²SCAN", "program": "dft", "known_error": "In our tests its isomer shifts missed 37 measured ones by 0.07 mm/s on average, and its splittings were typically a quarter off, but far more in FeSi, FeP and FeSe and where d orbitals are nearly degenerate."}, "notes": ["The parameters are for atoms at rest. Velocities are for the γ ray of 14.41 keV. The splitting has the sign of eQVzz, for the excited level's tabulated quadrupole moment Q of +160 mb (Stone, IAEA, INDC(NDS)-0833, 2021).", "The isomer shift is against α-iron, at room temperature, from the density at the nucleus by a straight line that is fitted to the measured shifts of 37 sites.", "The remaining notes are on the crystal's structure and ground state.", "In an intermetallic compound, boride, carbide or silicide of a transition metal, the gap in r²SCAN can be too wide as well as too narrow."], "values": {"sites": {"Fe": {"isomer_shift_mm_per_s": 0.16, "quadrupole_splitting_mm_per_s": -0.65, "Vzz_1e21_V_per_m2": -3.74, "asymmetry": 0.5, "Vzz_axis": "along a"}}}, "structure": {"cell": {"a": 4.142, "b": 7.776, "c": 7.131}, "sites": [["Fe", "8a", 0, 0, 0], ["Be", "8a", 0, 0, 0.3263], ["Si", "8a", 0, 0, 0.6627]], "relaxed_in": "r²SCAN", "starting_structure": "a calculated one from the Alexandria database"}, "ground_state": {"method": "r²SCAN", "program": "dft", "energy_above_hull_meV_per_atom": 0, "magnetic_order": "none"}, "notes_on_the_results": {"notes": ["By Löwdin's projections, Fe's d orbitals hold 7.12 electrons, and dxy + dx²−y² − (dxz + dyz)/2 − dz² is −0.07, with z along the axis of Vzz. These counts move charge from anions to cations, so they compare only between sites with like neighbours, and to about 0.03 electron. A positive imbalance makes Vzz more positive, but uneven p orbitals, which aren't counted, often outweigh it."]}, "run_times": {"this_property": ["r²SCAN single point with electric field gradients (6 atoms, 9×9×9 k-mesh): 11 s on 4 vCPUs (Intel Xeon).", "r²SCAN single point (6 atoms, 9×9×9 k-mesh): 14 s on 4 vCPUs (Intel Xeon).", "Together these used 1.7 vCPU-minutes."]}}